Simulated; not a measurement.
{"formula": "VIr", "space_group": "Cmmm", "property": "electron–phonon coupling and superconductivity", "method": {"name": "An attempt at harmonic phonons and their coupling to the electrons by linear response in r²SCAN, without spin–orbit coupling, and then at the isotropic Eliashberg equations, with an assumed μ* of 0.13, the conventional value (arXiv:cond-mat/9604124), which we take at the phonons' root mean square energy", "program": "dft", "known_error": "In our tests on 39 superconductors it gave 0.3 to 5.5 times the measured transition temperature, and typically 1.3 times, on 20 its λ was typically 1.5 times the value inferred from experiment, and a few metals that hardly superconduct, or don't, got transitions of up to 12 K."}, "notes": ["Spin–orbit coupling is left out, which may matter with Ir."], "caution": "Some of these results are doubtful; see the notes after them.", "structure": {"cell": {"a": 5.745, "b": 6.731, "c": 2.811}, "sites": [["V", "4g", 0.2034, 0, 0], ["Ir", "4j", 0, 0.2832, 0.5]], "relaxed_in": "r²SCAN", "starting_structure": "a measured one from the Crystallography Open Database"}, "values": {"electron_phonon_coupling_lambda": null, "superconducting_temperature_K": null}, "ground_state": {"method": "r²SCAN", "program": "dft", "energy_above_hull_meV_per_atom": 0, "magnetic_order": "antiferromagnetic", "kind_of_order_is_decided_in_this_method": false}, "notes_on_the_results": {"notes": ["No value is given. The ground state has moments, which a run in PBEsol didn't keep, and this calculation is of the crystal without them.", "The run's numbers follow all the same. They may be far off.", "The DFT code relaxed the crystal again in r²SCAN, where its volume is 0.1% smaller. Linear response gave its harmonic phonons and their coupling to the electrons, on a mesh that stands for a supercell 11 Å wide. The electrons' smearing of 0.4 eV, with which the phonons were calculated, can hide a weak charge-density wave. For the sums over the Fermi surface, the phonons and their coupling were interpolated onto a much denser mesh.", "Coupling: λ = 0.20, with 0.44 states per eV per atom at r²SCAN's Fermi level. The phonons that couple have a logarithmic mean of 20.5 meV and a root mean square of 24.4 meV, so λ⟨ω²⟩ = 118 meV². That product goes inversely as the mass of the atoms that move, so it weighs light atoms most, and compares the strength of scattering only between crystals of like masses. The highest phonon is 48.3 meV.", "Phonons under 23.2 meV give half of λ. By wavevector, the 30% of the zone that couples most strongly gives half. The three lowest of the 12 branches give 25%. By the atoms that move, V gives 0.11 and Ir gives 0.09.", "Transition: the isotropic Eliashberg equations give none down to 0.1 K with an assumed repulsion of μ* = 0.13, or even 0.10.", "The coupling makes the electrons 1 + λ = 1.20 times as heavy, and with that their heat capacity over the temperature is γ = 2.50 mJ/(mol K²) per formula unit. The bands alone give a plasma energy of E = 3.4 eV and a Fermi speed of v = 0.37 × 10⁶ m/s, in the mean over directions. With no isotropic transition, no gap, penetration depth or coherence length is given.", "With an eighth of the points on the mesh for the Fermi surface, λ comes out 1% higher. The full mesh's density of states is within 3% of the converged one. The phonons' own mesh wasn't refined. At q = (0, 1, 0), q = (0, 1, 0.5), q = (0.5, 0.5, 0) and q = (0.5, 0.5, 0.5) in the reciprocal axes of the cell that is given, where a distortion would double the primitive cell, the phonons are merely interpolated, so an instability there could be missed.", "The remaining notes are on the crystal's structure and ground state.", "The magnetic order is undecided, since the lowest states are too close to rank with confidence. DFT often gives a metal weak moments that the real one lacks, so this one's may not be real."]}, "run_times": {"this_property": ["r²SCAN single point (4 atoms, 168 k-points): 4 s on 4 vCPUs (AMD EPYC).", "r²SCAN relaxation (4 atoms, 686 k-points, 7 steps): 17 s on 4 vCPUs (AMD EPYC).", "r²SCAN relaxation (4 atoms, 4,056 k-points, 5 steps): 17 s on 16 vCPUs (AMD EPYC).", "r²SCAN DFPT electron–phonon coupling with its ground state, Boltzmann resistivity and Eliashberg equations (4 atoms, 972 k-points, 36-point q-mesh, 18,432-point fine k- and q-mesh): 20 min on 60 vCPUs (AMD EPYC).", "Together these used 20 vCPU-hours."]}}